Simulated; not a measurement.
{"formula": "BaAg(SeO3)2", "space_group": "C2/c", "property": "orbital make-up of the electronic states", "method": {"name": "r²SCAN, with Löwdin's projections of the states", "program": "our DFT code", "known_error": "In our tests on 61 crystals, our DFT code and VASP agreed within 0.05 eV on a centre and 1 point on a share nine times in ten, but another choice of orbitals often changes a share by 10 to 60% of itself, and typically moves a centre by 0.1 eV, or by 0.3 for an early metal's d and 0.7 for a metal's p."}, "notes": ["Our DFT code projects the states on free atoms' orbitals, made orthogonal by Löwdin's method, and our own script averages over energy, so counts and shares are approximate.", "A shell's centre is the mean energy of the middle 80% of its filled states, over all its element's atoms, and its marks are the means around their 10% and 90% points. Its count includes its share of the bonds, so a formally empty shell has one too.", "What a shell has below the lowest energy that is counted, as in the 2s bands of N, O and F, is left out, so its count can be short.", "Energies are from the valence-band top, and states are counted down to −12 eV, or −17 for Ba 5p. A shell may have gaps between its marks, so its centre is a mean and needn't be a level. Weight in a distant band can pull a mark far out, and the centre too.", "The shares of the highest filled and the lowest empty state are means over any states that are degenerate with them. Those within 0.3 eV can differ, since a flatter band nearby can outweigh that state.", "The rest of the states lies in shells that aren't named, such as most elements' outer s, or in no orbital, as between the atoms. Most metals' empty p shells aren't projected on, so their neighbours' counts and shares take in part of that weight.", "The empty d shell of Ba is projected on for the shares, and not for the counts.", "The d shell of Ba is wide enough to take in part of the neighbours' states, so its weight in the filled states can be too high.", "These states are calculated without spin–orbit coupling, which would split Ba 5p and Se 4p.", "The remaining notes are on the crystal's structure and ground state.", "r²SCAN can choose the wrong magnetic order, or give one to a crystal that really has none."], "caution": "The crystal's structure or ground state is in some doubt; see the notes after the results.", "values": {"filled_shells": {"Ag 4d": {"electrons_per_atom": 9.4, "centre_eV": -3.41, "lower_mark_eV": -5.4, "upper_mark_eV": -1.5}, "Ba 5p": {"electrons_per_atom": 6.0, "centre_eV": -10.89, "lower_mark_eV": -11.5, "upper_mark_eV": -9.9}, "Se 4p": {"electrons_per_atom": 2.1, "centre_eV": -5.23, "lower_mark_eV": -7.0, "upper_mark_eV": -1.7}, "O 2p": {"electrons_per_atom": 5.0, "centre_eV": -3.09, "lower_mark_eV": -6.6, "upper_mark_eV": -1.1}}, "shares_within_0.3_eV_of_the_valence_band_top_percent": {"O 2p": 60, "Ag 4d": 34, "Ba 5d": 1, "the rest": 5}, "shares_within_0.3_eV_of_the_conduction_band_bottom_percent": {"O 2p": 51, "Ag 4d": 43, "Ba 5d": 1, "Se 4p": 1, "the rest": 5}, "shares_of_the_highest_filled_state_percent": {"O 2p": 62, "Ag 4d": 33, "Ba 5d": 1, "the rest": 4}, "shares_of_the_lowest_empty_state_percent": {"O 2p": 48, "Ag 4d": 44, "Se 4p": 1, "Ba 5d": 1, "the rest": 6}}, "structure": {"cell": {"a": 8.033, "b": 5.424, "c": 16.262, "beta": 90.53}, "sites": [["Ag", "4a", 0, 0, 0], ["Ba", "4e", 0, 0.03, 0.25], ["Se", "8f", 0.1253, 0.4959, 0.0993], ["O", "8f", 0.0113, 0.2366, 0.6041], ["O", "8f", 0.034, 0.2834, 0.4097], ["O", "8f", 0.1773, 0.4618, 0.1986]], "relaxed_in": "r²SCAN", "starting_structure": "a calculated one from the Open Quantum Materials Database"}, "ground_state": {"method": "r²SCAN", "program": "our DFT code", "energy_above_hull_meV_per_atom": 61, "magnetic_order": "antiferromagnetic"}, "notes_on_the_results": {"notes": ["The highest energy at which Ba 5p holds most of the states is −10.23 eV, with no empty range between that and the next filled states.", "The remaining notes are on the crystal's structure and ground state.", "Without a U, the gap in r²SCAN of a compound with moments on an open d shell can be several times too narrow."]}, "run_times": {"this_property": ["Our DFT code, r²SCAN single point with density of states, 2 runs (40 atoms, 72 k-points, 336-point k-mesh for the density of states, spin-polarised): 5.9 to 6.5 min each on 16 vCPUs (AMD EPYC).", "Of these, the runs added for the analysis of the shells (methods run: r²SCAN) used 94 vCPU-minutes.", "Of these, the runs added for the analysis of the band edges (methods run: r²SCAN) used 1.7 vCPU-hours.", "A calculation may also rest on runs that weren't added for it."]}}